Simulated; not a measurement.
{"formula": "Li3Pt2Ge2", "space_group": "R-3m", "property": "electric field gradients and quadrupole couplings", "method": {"name": "r²SCAN", "program": "dft", "known_error": "These runs use's own PAW data, which differ from the ground state's."}, "notes": ["The gradients are for atoms at rest. Vzz is the tensor's principal value of largest size. A coupling is the size of eQVzz/h, for the isotope's tabulated quadrupole moment Q (Stone, IAEA, INDC(NDS)-0833, 2021). A site's number counts its element's sites in the structure's order.", "Spin–orbit coupling is left out, which can move the gradients at and beside Pt. In our tests it moved some heavy elements' by next to nothing, and Bi's in Bi₂Se₃ by over half.", "We haven't compared a gradient at Pt with measurement, so the known error doesn't cover it."], "caution": "Some of these results are doubtful; see the notes after them.", "structure": {"cell": {"a": 4.267, "c": 19.885}, "sites": [["Li", "3a", 0, 0, 0], ["Li", "6c", 0, 0, 0.1374], ["Pt", "6c", 0, 0, 0.2735], ["Ge", "6c", 0, 0, 0.4073]], "relaxed_in": "r²SCAN", "starting_structure": "a guess, made by putting other elements into another crystal's structure, and relaxing or resizing it with learned potentials"}, "values": {"sites": {"Li1": {"Vzz_1e21_V_per_m2": 0.1, "asymmetry": 0.0, "isotope": "7Li", "quadrupole_coupling_size_MHz": 0.098, "highest_NQR_line_MHz": 0.049}, "Li2": {"Vzz_1e21_V_per_m2": -0.06, "asymmetry": 0.0, "isotope": "7Li", "quadrupole_coupling_size_MHz": 0.055, "highest_NQR_line_MHz": 0.028}, "Pt": {"Vzz_1e21_V_per_m2": 5.81, "asymmetry": 0.0, "Vzz_axis": "along c (along its bonds to Ge and Li)"}, "Ge": {"Vzz_1e21_V_per_m2": 8.71, "asymmetry": 0.0, "isotope": "73Ge", "quadrupole_coupling_size_MHz": 41.3, "highest_NQR_line_MHz": 6.88}}}, "ground_state": {"method": "r²SCAN", "program": "dft", "energy_above_hull_meV_per_atom": 0, "magnetic_order": "none"}, "notes_on_the_results": {"notes": ["At Pt, a coarser mesh of k-points changes the gradient by 7%.", "By Löwdin's projections in the DFT code, Pt's d orbitals hold 9.14 electrons, and dxy + dx²−y² − (dxz + dyz)/2 − dz² is −0.06, with z along the axis of Vzz. These counts move charge from anions to cations, so they compare only between sites with like neighbours, and to about 0.03 electron. A positive imbalance makes Vzz more positive, but uneven p orbitals, which aren't counted, often outweigh it.", "The gradient at Pt is what is left of large parts that cancel.", "At Li1, Li2 and Ge, a coarser mesh of k-points may change the gradient by up to a quarter, or by 0.04 × 10²¹ V/m² where it is small.", "The remaining notes are on the crystal's structure and ground state.", "Learned potentials relaxed some other structures of this formula and put them higher, and DFT didn't calculate them, so one may still be lower."]}, "run_times": {"this_property": ["r²SCAN single point with electric field gradients (7 atoms, 4,000 k-points): 96 s on 4 vCPUs (Intel Xeon).", "r²SCAN single point with electric field gradients on a coarser k-mesh as a check (7 atoms, 2,048 k-points): 74 s on 4 vCPUs (Intel Xeon).", "r²SCAN single point (7 atoms, 864 k-points): 14 s on 4 vCPUs (Intel Xeon).", "Together these used 12 vCPU-minutes."]}}